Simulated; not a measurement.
{"material": "P6₃/mcm Y₅Si₃(0001) on Fd-3m YNi₂(111)", "family": "joints between two conductors", "design": {"substrate": "YNi2", "film": "Y5Si3", "fit": 1}, "method": "One abrupt interface between two stoichiometric slabs in vacuum, at 0 K, with the film strained to the substrate. Indices are on the axes of each space group's standard setting. Each crystal was relaxed beforehand in r²SCAN+rVV10 in VASP. The learned potential PET-MAD ranked its faces and endings, and with D3 chose the arrangement, and but for magnetic metals and some other magnets set the film's thinning and inner displacements and each slab's far face, which DFT holds as they are. r²SCAN+rVV10 in our DFT code (PAW, 480 eV, dipole correction) relaxed up to 6 Å on each side of the interface, and the same atoms of each slab alone, for up to three pairs of endings. The values are those of the pair with the highest work of separation less the cost of its two cuts, which is the potential's less what the bare slabs gain in DFT. That pair's bare substrate is then looked up in a table, made once beforehand, of the slabs that this library's calculations relaxed for the same cut of that face. The lowest in the same cell and on the same k-mesh is taken, unless one on another mesh, or in a smaller cell that tiles this one, is clearly lower. Any with more paired anions is passed over. The table's slab is run as it stands, in this cell and on this k-mesh, and here it's 0.16 J/m² lower than the search's own. So the work of separation, the substrate's bare levels and the contact potential are that slab's. The bare film is the search's own, and may not be its lowest.", "check_against_measurements": {"summary": "The works were compared with published values for 30 pairs. The 6 pairs of solid elements, whose values rest on estimated surface energies, were 0.27 J/m² off (root mean square), but the 24 of a metal on a carbide, nitride or boride, mostly measured as liquid drops and then raised by 28% (the median by which the solid metals' calculated surface energies exceed their liquids' measured surface tensions), were 1.3 J/m² too high on average, and their differences hardly beat predicting none (1.15 against 1.26 J/m²). The work functions of 41 faces, nearly all of elements, were 0.31 eV off, and 0.11 eV too low on average. Works between other compounds, and the distance, are unchecked. About a fifth of the library was added after this comparison: most of its magnets, ordered alloys and semimetals, every crystal of over 24 atoms, and those with Pr, Nd or a noble gas.", "properties": {"work of separation": {"bar": "missed, with an error in a change of 1.18 J/m², against a bar of 0.45 and 1.44 for predicting no change", "least_change_taken_as_resolved": "1.45 J/m²"}, "contact potential": {"bar": "missed, with an error in a change of 0.41 eV, against a bar of 0.30 and 0.82 for predicting no change", "least_change_taken_as_resolved": "0.45 eV"}}}, "warnings": ["Nothing tests how far the two crystals would react in time, or whether this interface could be grown. Other faces, endings or oxygen contents can give very different values."], "caution": "Some of these results are doubtful; see the notes after them.", "substrate": {"formula": "YNi2", "space_group": "Fd-3m", "lattice_lengths_A": [7.101, 7.101, 7.101], "face": "(111)", "cells_in_the_ending": 1, "outer_planes_before_relaxing": "Ni, Y at 0.5 Å, Ni₃ at 2.0 Å", "on_the_relaxed_bare_face": "each element's outermost atom lies at a depth of 0.0 Å for Ni and 0.1 Å for Y", "bare_work_function_eV": 3.5}, "film": {"formula": "Y5Si3", "space_group": "P6_3/mcm", "lattice_lengths_A": [8.437, 8.437, 6.378], "face": "(0001)", "cells_in_the_ending": 1, "outer_planes_before_relaxing": "Y₂, Y₃Si₃ at 1.6 Å", "on_the_relaxed_bare_face": "each element's outermost atom lies at a depth of 0.0 Å for Y and 1.4 Å for Si", "note": "The lattice lengths are the unstrained crystal's, and the bare levels the strained film's.", "bare_work_function_eV": 2.34}, "fit": "1 cell of Y₅Si₃(0001) on 3 of YNi₂(111), with [11-20] along [1-21], in 65.5 Å² and 86 atoms; the film is strained by +3.1% and +3.1% in the plane and −1.9% along its normal", "values": {"work_of_separation_J_per_m2": 3.08, "shortest_distance_across_A": 2.84, "contact_potential_eV": -1.17}, "standard_errors": {}, "definitions": {"work_of_separation_J_per_m2": "The energy to part the interface into two relaxed slabs, with the film still strained.", "shortest_distance_across_A": "The shortest distance between an atom of the substrate and one of the film.", "contact_potential_eV": "The film's work function less the substrate's, on the bare faces that join."}, "search": ["the learned potential PET-MAD, with D3's dispersion, relaxed 126 placings of 9 pairs of endings, and has a work of separation of 3.43 J/m² for this one, against its own bare slabs", "YNi₂ ends, before relaxing and in one cell of its face, in Ni, Y at 0.5 Å, Ni₃ at 2.0 Å", "Y₅Si₃ ends, before relaxing and in one cell of its face, in Y₂, Y₃Si₃ at 1.6 Å"], "other_endings": ["with Y₅Si₃ ending in Y, Y₃Si₃ at 1.6 Å (the cut goes through a plane of Y₂, and leaves it partly filled, with Y), the search's own cells rank 0.24 J/m² behind in the same DFT, and that pair was taken no further", "with Y₅Si₃ ending in Y₃Si₃, Y₂ at 1.6 Å, the search's own cells rank 0.44 J/m² behind in the same DFT, and that pair was taken no further"], "bonding": "shortest distance across 2.84 Å (Y–Ni, the film's atom first); contacts within 1.17 times their covalent radii and 0.7 Å of both atoms' shortest: Y–Ni 22.9 per nm² at 2.84–3.02 Å, Si–Y 4.6 per nm² at 3.02 Å, Y–Y 9.2 per nm² at 3.36–3.37 Å", "structure": {"cell_A": [[0.0, 8.697, 0.0], [-7.532, -4.348, 0.0], [0.0, 0.0, 38.4]], "symbols": "Y Ni Ni Ni Y Ni Y Ni Ni Ni Y Ni Y Ni Ni Ni Y Ni Y Ni Ni Ni Y Ni Y Ni Ni Ni Y Ni Y Ni Ni Ni Y Ni Y Ni Ni Ni Y Ni Y Ni Ni Ni Y Ni Y Ni Ni Ni Y Ni Y Y Y Si Si Si Y Y Y Y Y Si Si Si Y Y Y Y Y Si Si Si Y Y Y Y Y Si Si Si Y Y", "substrate_atoms": 54, "positions_from_the_learned_potential_A": [[-5.01, 2.9, 7.53], [-1.26, 0.72, 9.05], [-3.77, 0.72, 9.05], [-2.51, 2.9, 9.05], [-5.02, 2.9, 10.58], [-2.51, 1.45, 11.07], [-5.02, -0.0, 11.58], [-3.77, 2.17, 13.11], [-6.28, 2.17, 13.11], [-2.51, 0.0, 13.11], [-5.03, -0.0, 14.64], [-5.02, 2.9, 15.12], [-2.54, 1.43, 15.76], [-6.25, 3.6, 17.19], [-3.8, 3.61, 17.19], [-5.01, 1.48, 17.19], [-1.96, 1.76, 18.96], [-7.52, 4.04, 19.12], [-7.52, -1.45, 7.53], [-3.77, 5.07, 9.05], [-6.28, 5.07, 9.05], [-5.02, -1.45, 9.05], [-7.53, -1.45, 10.58], [-5.02, 5.8, 11.07], [-0.0, 8.69, 11.58], [-6.28, -2.17, 13.11], [-1.26, 2.17, 13.11], [-5.02, 4.35, 13.11], [-7.53, -4.34, 14.64], [-7.53, -1.45, 15.13], [-4.99, 5.78, 15.76], [-1.29, 3.64, 17.11], [-6.24, -0.71, 17.11], [-7.53, -2.94, 17.11], [-5.55, -2.59, 18.96], [-2.76, 4.49, 19.12], [-2.5, 7.25, 7.53], [-6.28, 0.72, 9.05], [-1.26, 5.07, 9.05], [-7.53, 2.9, 9.05], [-2.51, 7.25, 10.58], [-7.53, 1.45, 11.07], [-2.51, 4.35, 11.58], [-1.26, 6.52, 13.11], [-3.77, 6.52, 13.11], [-7.53, -0.0, 13.11], [-2.5, 4.34, 14.64], [-2.51, -1.45, 15.12], [-7.53, 1.49, 15.77], [-3.73, -0.73, 17.19], [-1.28, 7.95, 17.19], [-2.52, 5.83, 17.19], [-7.52, 0.8, 18.98], [-4.75, 0.15, 19.12], [-5.51, -2.62, 30.86], [-7.52, 0.87, 30.86], [-2.02, 1.72, 30.87], [-2.77, 4.49, 30.83], [-7.52, 4.02, 30.84], [-4.73, 0.15, 30.83], [-5.01, 2.9, 29.7], [-2.5, 7.23, 29.7], [-1.89, 3.98, 27.93], [-7.53, -3.65, 27.93], [-5.62, -0.36, 27.93], [-4.62, 5.56, 27.95], [-7.52, 1.89, 27.96], [-2.89, 1.21, 27.96], [-2.5, 7.23, 26.41], [-5.01, 2.89, 26.41], [-5.66, -2.54, 24.85], [-7.52, 0.69, 24.85], [-1.86, 1.81, 24.85], [-2.9, 4.57, 24.85], [-7.52, 3.87, 24.85], [-4.6, 0.22, 24.85], [-5.01, 2.89, 23.24], [-2.5, 7.23, 23.24], [-1.88, 3.98, 21.79], [-7.52, -3.65, 21.79], [-5.63, -0.37, 21.79], [-4.5, 5.49, 21.7], [-7.52, 2.02, 21.71], [-3.01, 1.14, 21.7], [-2.49, 7.24, 19.87], [-5.02, 2.89, 19.86]], "relaxed_positions_A": [[-5.01, 2.9, 7.53], [-1.26, 0.72, 9.05], [-3.77, 0.72, 9.05], [-2.51, 2.9, 9.05], [-5.02, 2.9, 10.58], [-2.51, 1.45, 11.07], [-5.02, -0.0, 11.58], [-3.77, 2.17, 13.11], [-6.28, 2.17, 13.11], [-2.51, 0.0, 13.11], [-5.02, -0.0, 14.63], [-5.02, 2.9, 15.13], [-2.53, 1.44, 15.77], [-6.24, 3.6, 17.19], [-3.8, 3.62, 17.2], [-5.0, 1.49, 17.19], [-1.97, 1.75, 18.98], [-7.53, 4.12, 19.09], [-7.52, -1.45, 7.53], [-3.77, 5.07, 9.05], [-6.28, 5.07, 9.05], [-5.02, -1.45, 9.05], [-7.53, -1.45, 10.58], [-5.02, 5.8, 11.07], [-0.0, 8.69, 11.58], [-6.28, -2.17, 13.11], [-1.26, 2.17, 13.11], [-5.02, 4.35, 13.11], [-7.53, -4.35, 14.63], [-7.53, -1.45, 15.13], [-5.0, 5.79, 15.76], [-1.29, 3.64, 17.11], [-6.24, -0.71, 17.11], [-7.53, -2.94, 17.1], [-5.55, -2.59, 18.97], [-2.7, 4.45, 19.11], [-2.5, 7.25, 7.53], [-6.28, 0.72, 9.05], [-1.26, 5.07, 9.05], [-7.53, 2.9, 9.05], [-2.51, 7.25, 10.58], [-7.53, 1.45, 11.07], [-2.51, 4.35, 11.58], [-1.26, 6.52, 13.11], [-3.77, 6.52, 13.11], [-7.53, 0.0, 13.11], [-2.5, 4.35, 14.63], [-2.51, -1.45, 15.13], [-7.53, 1.48, 15.77], [-3.72, -0.74, 17.2], [-1.28, 7.94, 17.19], [-2.52, 5.83, 17.2], [-7.52, 0.82, 18.99], [-4.81, 0.12, 19.1], [-5.51, -2.62, 30.92], [-7.52, 0.86, 30.92], [-2.01, 1.72, 30.93], [-2.77, 4.49, 30.89], [-7.52, 4.02, 30.9], [-4.73, 0.15, 30.89], [-5.01, 2.89, 29.76], [-2.49, 7.23, 29.76], [-1.89, 3.98, 27.99], [-7.52, -3.65, 27.99], [-5.62, -0.37, 27.99], [-4.62, 5.56, 28.01], [-7.52, 1.89, 28.02], [-2.89, 1.21, 28.02], [-2.5, 7.23, 26.47], [-5.01, 2.88, 26.47], [-5.64, -2.55, 24.9], [-7.52, 0.7, 24.89], [-1.86, 1.8, 24.9], [-2.92, 4.58, 24.9], [-7.53, 3.83, 24.9], [-4.57, 0.24, 24.9], [-5.01, 2.89, 23.29], [-2.5, 7.23, 23.29], [-1.93, 4.0, 21.81], [-7.52, -3.71, 21.8], [-5.57, -0.34, 21.8], [-4.55, 5.52, 21.76], [-7.52, 1.96, 21.79], [-2.95, 1.17, 21.78], [-2.51, 7.24, 19.85], [-5.02, 2.9, 19.85]], "largest_force_eV_per_A": 0.036}, "notes_on_the_results": {"warnings": ["Alone, the slab of YNi₂ has rearranged, moving an atom of Ni by 2.6 Å. Its bare levels are that slab's, and the work is measured against it.", "The method joins the film to the table's slab again only where under 0.5 J/m² of work is left, so this joined cell is the search's own, and may not be the lowest. A lower one would have a higher work, and could have another line-up and dipole.", "The comparison with measurements had each search's own bare slabs and joined cell, so it doesn't test a work that is found this way."]}, "run_times": ["structure search with the learned potential PET-MAD and D3 (86 atoms): 378 s on 16 vCPUs (AMD EPYC).", "r²SCAN+rVV10 relaxation of a slab in our DFT code, 7 runs (32 to 86 atoms): 26 to 136 s each on 16 vCPUs (AMD EPYC).", "r²SCAN+rVV10 single point of a slab in our DFT code, 7 runs (32 to 86 atoms): 29 to 245 s each on 16 vCPUs (AMD EPYC, Intel Xeon).", "r²SCAN+rVV10 single point of the table's slab in our DFT code (54 atoms): 109 s on 16 vCPUs (Intel Xeon)."]}